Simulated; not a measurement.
{"formula": "GaAl2Te3", "space_group": "C2/m", "property": "relaxed structure and formation energy", "method": {"name": "r²SCAN+rVV10", "program": "dft", "known_error": "On layered crystals in our tests, it missed measured formation enthalpies by 0.08 eV per atom and volumes by 1.9% on average. Its competing phases and elements may have used any of our builds. Put on one zero, their energies agreed within 0.13 meV per atom in nine of ten, but about one magnetic run in fifty ended in another state."}, "notes": ["A learned potential took the relaxation's first steps, and DFT finished it. No distortion of lower symmetry was looked for, except any that an order of spins or orbitals brings, so the crystal may be unstable against one.", "The values with spin–orbit coupling rest on a further run, with no atom moved. All the others leave it out.", "The hull is built from a list of measured and predicted phases of these elements, in the same method. Most of those were relaxed by a learned potential and then loosely by DFT, which in a few left the potential's cell as it was.", "A label such as Al1 counts that element's sites, in the structure's order.", "The formation energy is relative to α-Ga, fcc Al and trigonal Te.", "The gap in r²SCAN+rVV10 is typically 20 to 30% too narrow, by our tests."], "structure": {"cell": {"a": 17.944, "b": 4.093, "c": 10.714, "beta": 107.78}, "sites": [["Ga", "4i", 0.0635, 0, 0.0833], ["Al", "4i", 0.2565, 0, 0.6974], ["Al", "4i", 0.3602, 0, 0.5807], ["Te", "4i", 0.0433, 0, 0.3218], ["Te", "4i", 0.3425, 0, 0.3251], ["Te", "4i", 0.3469, 0, 0.9466]], "relaxed_in": "r²SCAN+rVV10", "before_relaxation": {"source": "a calculated one from the Open Quantum Materials Database", "space_group": "C2/m", "cell": {"a": 18.377, "b": 4.136, "c": 10.902, "beta": 108.27}, "sites": [["Ga", "4i", 0.0633, 0, 0.0853], ["Al", "4i", 0.2582, 0, 0.6947], ["Al", "4i", 0.3595, 0, 0.5796], ["Te", "4i", 0.045, 0, 0.3239], ["Te", "4i", 0.3395, 0, 0.3251], ["Te", "4i", 0.3476, 0, 0.9424]]}}, "values": {"formation_energy_eV_per_atom": -0.431, "energy_above_hull_meV_per_atom": 10, "cohesive_energy_eV_per_atom": 3.44, "band_gap_eV": 1.56, "gap_is_direct": false, "least_direct_gap_eV": 1.61, "density_g_per_cm3": 4.49, "volume_Å3_per_atom": 31.22, "magnetic_order": "none", "formation_energy_with_spin_orbit_eV_per_atom": -0.423, "band_gap_with_spin_orbit_eV": 1.53, "least_direct_gap_with_spin_orbit_eV": 1.57, "dimensions_of_bonding": 2, "is_polar": false, "nearest_neighbours_Å": {"Ga–Ga": 2.43, "Al–Al": 2.54, "Al–Te": 2.66}, "neighbours": {"Ga": "1 Ga at 2.43 Å and 3 Te (2 at 2.68 and 1 at 2.69 Å) [GaTe₃, with angles of 99 and 112°]", "Al1": "1 Al at 2.54 Å and 3 Te at 2.67 Å [AlTe₃, with angles of 100 and 106°]", "Al2": "1 Al at 2.54 Å and 3 Te (1 at 2.66 and 2 at 2.68 Å) [AlTe₃, with angles of 100 and 105°]", "Te1": "2 Al at 2.68 Å and 1 Ga at 2.69 Å", "Te2": "3 Al (1 at 2.66 and 2 at 2.67 Å)", "Te3": "1 Al at 2.67 Å and 2 Ga at 2.68 Å"}, "shortest_distances_of_other_pairs_Å": {"Ga–Al": 3.94}, "lowest_mixture_of_other_formulas": [{"formula": "Al7Te10", "space_group": "R32", "share_of_atoms": 0.708, "formation_energy_eV_per_atom": -0.52, "structure_is_from": "the Materials Project"}, {"formula": "GaAlTe2", "space_group": "Cm", "share_of_atoms": 0.167, "formation_energy_eV_per_atom": -0.44, "structure_is_from": "our own calculations"}, {"formula": "Ga", "share_of_atoms": 0.125}], "energy_above_that_mixture_meV_per_atom": 10}, "notes_on_the_results": {"notes": ["Through its 3 Te, Ga shares corners with 2 Ga (Ga–Te–Ga 99°) and 4 Al. Through its 3 Te, each Al shares corners with 2 Ga and 4 Al (Al–Te–Al 88 to 100°).", "The strongest bonds, judged by their lengths, form layers, and the shortest contact between those is Te–Te at 4.08 Å.", "Another structure of this formula, one from OQMD in space group C2/m too but with its atoms arranged differently, lies 10 meV per atom below the crystal. That structure has a formation energy of −0.441 eV per atom and 31.2 Å³ per atom, and is listed with 12 atoms in its primitive cell. On its own mesh of k-points, that structure's gap is 1.7 eV in r²SCAN+rVV10.", "No moments survive from a start with parallel spins.", "The band gap is indirect, from a point near k = (0.83, 0, 0) to a point near k = (0.64, 0, 0.21). At their nearest, the two edges' k-points lie 0.13 Å⁻¹ apart. The least direct gap lies at a point near k = (0.74, 0, 0.14). Here k is in the reciprocal axes of the conventional cell."]}, "run_times": {"relaxation_and_ground_state": ["The learned potential PET-MAD, first guess at the structure, which DFT may not use (12 atoms): 13 s on 4 vCPUs (Intel Xeon).", "r²SCAN+rVV10 single point, 2 runs (12 atoms, 24 k-points): 9 s and 19 s (spin-polarised) on 4 vCPUs (AMD EPYC).", "r²SCAN+rVV10 relaxation, 2 runs (12 atoms): 13 s (24 k-points, 8 steps) and 16 s (108 k-points, 6 steps) on 16 vCPUs (AMD EPYC).", "r²SCAN+rVV10 single point with band energies, 3 runs (12 atoms, 36 k-points): from 9 s (bands at 63 k-points) to 12 s (bands at 58 k-points) on 16 vCPUs (AMD EPYC), summing to 30 s.", "r²SCAN+rVV10+SOC single point with band energies (12 atoms, 24 k-points, bands at 13 k-points): 12 s on 16 vCPUs (AMD EPYC).", "Together these used 22 vCPU-minutes."]}}